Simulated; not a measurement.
{"formula": "AgCrSnSe3", "space_group": "Cmcm", "property": "relaxed structure and formation energy", "method": {"name": "r²SCAN", "program": "dft", "known_error": "On compounds other than oxides and halides in our tests, it missed measured formation enthalpies by 0.06 eV per atom and volumes by 1.6% on average. Its competing phases and elements may have used any of our builds. Put on one zero, their energies agreed within 0.13 meV per atom in nine of ten, but about one magnetic run in fifty ended in another state."}, "notes": ["The values with spin–orbit coupling rest on a further run, with no atom moved and the spins started along c. All the others leave it out.", "The hull is built from a list of measured and predicted phases of these elements, in the same method. Most of those were relaxed by a learned potential and then loosely by DFT, which in a few left the potential's cell as it was.", "In our tests the cohesive energies of 22 transition metals missed by 0.4 eV per atom on average, and a compound carries its elements' errors in proportion.", "A label such as Se1 counts that element's sites, in the structure's order.", "Our list of phases has no other structure of this formula, so none was compared.", "Its gap is called direct or indirect in the zone of the magnetic cell, which is twice as large as the crystal's primitive cell and folds its bands.", "r²SCAN can choose the wrong magnetic order, or give one to a crystal that really has none."], "caution": "Some of these results are doubtful; see the notes after them.", "values": {"formation_energy_eV_per_atom": -0.49, "energy_above_hull_meV_per_atom": 56, "cohesive_energy_eV_per_atom": 3.36, "band_gap_eV": 0.59, "gap_is_direct": false, "least_direct_gap_eV": 0.84, "density_g_per_cm3": 6.03, "volume_Å3_per_atom": 23.65, "magnetic_order": "antiferromagnetic", "kind_of_order_is_decided_in_this_method": true, "net_moment_μB_per_formula_unit": 0.0, "formation_energy_with_spin_orbit_eV_per_atom": -0.486, "band_gap_with_spin_orbit_eV": 0.57, "dimensions_of_bonding": 3, "is_polar": false, "nearest_neighbours_Å": {"Ag–Se": 2.53, "Cr–Se": 2.55, "Sn–Se": 2.71}, "neighbours": {"Ag": "2 Se at 2.53 Å (139° apart) and 2 Sn at 2.92 Å [2 more Se at 3.66 Å]", "Cr": "6 Se (4 at 2.55 and 2 at 2.63 Å) [CrSe₆ octahedron, angles 85 to 95°]", "Sn": "4 Se (2 at 2.71 and 2 at 2.88 Å) and 2 Ag at 2.92 Å [SnSe₄, all to one side, with angles of 79, 88 and 148°]", "Se1": "2 Cr at 2.63 Å and 2 Sn at 2.71 Å", "Se2": "1 Ag at 2.53 Å, 2 Cr at 2.55 Å and 1 Sn at 2.88 Å"}, "shortest_distances_of_other_pairs_Å": {"Ag–Ag": 3.77, "Cr–Cr": 3.77, "Sn–Sn": 3.77}, "lowest_mixture_of_other_formulas": [{"formula": "AgCrSnSe4", "space_group": "Imma", "share_of_atoms": 0.389, "formation_energy_eV_per_atom": -0.55, "structure_is_from": "the Materials Project"}, {"formula": "Cr2Se3", "space_group": "R-3", "share_of_atoms": 0.278, "formation_energy_eV_per_atom": -0.834, "structure_is_from": "the Materials Project"}, {"formula": "SnSe", "space_group": "Pnma", "share_of_atoms": 0.222, "formation_energy_eV_per_atom": -0.455, "structure_is_from": "the Materials Project"}, {"formula": "Ag", "share_of_atoms": 0.111}], "energy_above_that_mixture_meV_per_atom": 56}, "structure": {"cell": {"a": 3.771, "b": 14.63, "c": 10.288}, "sites": [["Ag", "4c", 0, 0.3225, 0.25], ["Cr", "4a", 0, 0, 0], ["Sn", "4c", 0, 0.6703, 0.25], ["Se", "4c", 0, 0.0372, 0.25], ["Se", "8f", 0, 0.3835, 0.0194]], "relaxed_in": "r²SCAN", "before_relaxation": {"source": "a calculated one from the Open Quantum Materials Database", "space_group": "Cmcm", "cell": {"a": 3.823, "b": 13.973, "c": 10.47}, "sites": [["Ag", "4c", 0, 0.3344, 0.25], ["Cr", "4a", 0, 0, 0], ["Sn", "4c", 0, 0.676, 0.25], ["Se", "4c", 0, 0.0342, 0.25], ["Se", "8f", 0, 0.3798, 0.0149]]}}, "notes_on_the_results": {"notes": ["DFT reaches this structure both by itself and after a learned potential has taken the relaxation's first steps. No distortion of lower symmetry was looked for, except any that an order of spins or orbitals brings, so the crystal may be unstable against one.", "Through its 6 Se, Cr shares edges with 2 Cr and 4 Sn, and corners with 2 Cr (Cr–Se–Cr 156°). Through its 4 Se, Sn shares edges with 4 Cr, and corners with 2 Sn (Sn–Se–Sn 88°). That count leaves out Ag.", "The formation energy is relative to fcc Ag, antiferromagnetic bcc Cr, grey Sn and trigonal Se.", "Without a U, the gap in r²SCAN of a compound with moments on an open d shell can be several times too narrow."]}, "run_times": {"relaxation_and_ground_state": ["The learned potential PET-OMat, first guess at the structure, which DFT may not use (12 atoms): 9 s on 4 vCPUs (Intel Xeon).", "r²SCAN single point, 3 runs (12 atoms): from 19 s (180 k-points, light settings) to 23 s (48 k-points, spin-polarised) on 4 vCPUs (AMD EPYC), summing to 62 s.", "r²SCAN single point, 13 runs (spin-polarised): from 12 s (12 atoms, 180 k-points, light settings) to 1.7 min (48 atoms, 48 k-points, light settings) on 16 vCPUs (AMD EPYC), summing to 7.6 min.", "r²SCAN relaxation, 2 runs (12 atoms, spin-polarised): 14 s (81 k-points, 6 steps) and 29 s (144 k-points, 7 steps) on 16 vCPUs (AMD EPYC).", "r²SCAN single point with band energies, 4 runs (24 atoms, spin-polarised): from 20 s (24 k-points, bands at 15 k-points) to 1.8 min (216 k-points, bands at 79 k-points) on 16 vCPUs (AMD EPYC), summing to 4.1 min.", "r²SCAN+SOC single point with band energies (24 atoms, 24 k-points, bands at 15 k-points): 45 s on 16 vCPUs (AMD EPYC).", "Together these used 3.6 vCPU-hours."]}}